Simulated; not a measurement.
{"formula": "K2NbCl6", "space_group": "P4/mnc", "property": "magnetic ordering temperature, exchange couplings and magnons", "method": {"name": "r²SCAN+rVV10 fit to collinear orders' energies, with a classical Monte Carlo", "program": "The DFT code and UppASD 6.0.2", "known_error": "On insulators in our tests, it came within a quarter of the measured ordering temperature for 8 of 17, and was mostly too high."}, "notes": ["Those differ slightly, which adds to the error of any difference between the runs, and can by itself fail a check.", "These values belong to the calculated collinear order, which may well not be the real one, and another order would have others.", "The couplings are from the energies of collinear orders, with the relaxed crystal held. 9 runs were made, in cells of up to 36 atoms. The k-meshes have 18 to 36 points. The order's distortion, which is averaged out of the structure, is left out of these runs too. It lowers the calculated order, so the model can understate that order's stability and its ordering temperature.", "The Curie–Weiss temperature is much rougher than an ordering temperature, and can have the wrong sign where couplings compete.", "With the same couplings, quantum spins S would have mean-field and Curie–Weiss temperatures (S + 1)/S times as large as these classical ones.", "The remaining notes are on the crystal's structure and ground state.", "Without a U, the gap in r²SCAN+rVV10 of a compound with moments on an open d shell can be several times too narrow.", "r²SCAN+rVV10 can choose the wrong magnetic order, or give one to a crystal that really has none."], "caution": "Some of these results are doubtful; see the notes after them.", "values": {"curie_temperature_K": null}, "structure": {"cell": {"a": 6.758, "c": 10.37}, "sites": [["K", "4d", 0, 0.5, 0.25], ["Nb", "2a", 0, 0, 0], ["Cl", "4e", 0, 0, 0.2363], ["Cl", "8h", 0.1974, 0.2962, 0]], "relaxed_in": "r²SCAN+rVV10", "starting_structure": "a calculated one from the Materials Project"}, "ground_state": {"method": "r²SCAN+rVV10", "program": "dft", "energy_above_hull_meV_per_atom": 0, "magnetic_order": "ferromagnetic", "kind_of_order_is_decided_in_this_method": false}, "notes_on_the_results": {"notes": ["The fit is too poor for any of the figures below to be given as a value. Such a misfit comes from couplings of more than two spins, from orbitals that are filled differently in different orders, or from longer couplings than could be fitted.", "They are fitted to E = −Σ J e·e over pairs of unit vectors, so a positive J favours parallel spins. There are 2 couplings, out to 7.1 Å, which take in those of longer bonds. The fit misses the energies by 12 meV per spin, where those energies span 130 meV per spin. The spins are Nb 1.0 μB, by the orders' net moments.", "The chief couplings in meV, each with the first atom's number of such neighbours: Nb–Nb −23.5 (4 at 6.76 Å), +7.4 (8 at 7.05 Å).", "All of one atom's couplings add up to: Nb −34.4 meV.", "Cooled in UppASD, the model ends in a spiral or canted state, 64 meV per spin below this order. In that state the Nb–Nb pairs at 6.76 Å that are parallel in this order have a mean cosine of −1.00, and the Nb–Nb pairs at 7.05 Å that are parallel in this order have a mean cosine of 0.00.", "In a classical Monte Carlo (UppASD) the cooled state orders at 155 K, against 363 K in mean field. That state isn't the collinear order that was calculated. In one direction its order has next to no stiffness, since its layers or chains are hardly coupled or since couplings cancel, and a lone layer or chain of such spins never quite orders. So the Monte Carlo's figure is only an estimate: the temperature at which the order spreads across the finite sample that was simulated, or across one of its layers. Whether and where the real crystal orders would depend on its anisotropy and on quantum fluctuations, which are left out. The Curie–Weiss temperature is −133 K.", "The remaining notes are on the crystal's structure and ground state.", "The magnetic order is undecided, since the lowest states are too close to rank with confidence.", "A distortion to a lower symmetry strains the crystal by up to 0.5% and shifts atoms by up to 0.01 Å, which is averaged out in the structure that is given."]}, "run_times": {"this_property": ["r²SCAN+rVV10 single point, 4 runs (spin-polarised): from 29 s (18 atoms, 36 k-points) to 49 s (36 atoms, 18 k-points) on 16 vCPUs (AMD EPYC), summing to 2.7 min.", "r²SCAN+rVV10 single point (18 atoms, 36 k-points, spin-polarised): 69 s on 4 vCPUs (AMD EPYC).", "r²SCAN+rVV10 single point, 4 runs (36 atoms, spin-polarised): from 21 s (3×3×3 k-mesh) to 72 s (24 k-points) on 16 vCPUs, summing to 3.0 min.", "UppASD, classical Heisenberg Monte Carlo temperature scan with the model's ground state (2 spins and 12 couplings per cell, supercells of some thousands of spins): 2.3 min on 16 vCPUs (AMD EPYC).", "Together these used 2.2 vCPU-hours."]}}